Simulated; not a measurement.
{"property": "XPS core-level shifts at a defect", "host": "crystalline InGaZnO₄, with Ga and Zn ordered in rows", "formula": "InGaZnO4", "space_group": "P2/m", "defect": "N on a site of O next to a vacancy of In", "symbol": "N_O–v_In(+2)", "charge": 2, "series": ["Core-level shifts of the host's atoms around a guest on a site of O next to a vacancy of In in crystalline InGaZnO₄, with Ga and Zn ordered in rows"], "method": "Every value is calculated by DFT, and not measured, in the plane-wave PAW program VASP 6.6.1. The cell has 168 sites, on a lattice from r²SCAN in our DFT code, with one mean-value k-point, a cutoff of 410 eV, a finer grid for the density than usual and the PAW files Ga_d_GW, In_d, N, O and Zn. The start is the lowest state of this charge in an earlier search of many sites, shapes and spins, in r²SCAN and HSE06. Its relaxation is in the meta-GGA r²SCAN, as a closed shell. That state's bonds, charges and core levels are used to choose at most three atoms, within 5.5 Å of the defect. On that structure, r²SCAN, the screened hybrid HSE06 and the GGA PBEsol give each one's binding energy as the difference of two total energies (ΔSCF), without and with a whole core hole. Its electron leaves the cell, the valence electrons relax, and the atoms and the other core electrons are held. The hole has no spin, and there is no spin–orbit coupling. Such an energy holds a constant of the PAW file, so only its shift is given, from a reference in the same supercell. Our own code aligns each cell with the perfect one by its far atoms' core levels, and takes out the potential of a charged defect's images, as Kumagai and Oba's point charges (Phys. Rev. B 89, 195205) in the crystal's calculated static permittivity. Bader charges are from critic2, with the smooth valence density summed in the whole density's basins, so they can differ from all-electron ones. The warm-ups start from neutral atoms' density, which in a charged cell draws a harmless warning from VASP's mixer (BRMIX).", "definitions": "A positive shift is to a higher binding energy. It's that between two peaks of one sample, with one Fermi level, in the limit of few defects. A defect that moves the Fermi level also moves all the peaks together, which isn't counted. A charged defect's own potential is counted, with no screening by free carriers or by a nearby defect of the other sign. The initial-state part is from the Kohn–Sham core level in the ground state, and the screening part is the rest, which is negative where the electrons screen the hole better than at the reference. The final state is the one that an SCF with a closed shell reached, and there are no satellites, widths or intensities. Few atoms lie beside a dilute defect, so a shift doesn't show that its peak could be seen. A small v is a vacancy.", "lab_check": "This method missed its lab check, whose mark was a mean miss of 25%. On 36 shifts of a host's atom with one or two known bonds changed, r²SCAN's mean miss was 0.63 eV, or 56% of the measured shifts' mean size (59% in HSE06 and 52% in PBEsol). Of the 34 that were measured at 0.3 eV or more, it gave 33 the right sign and 1 almost no shift, but it gave the smaller shift of Si–H in silicon the wrong sign. All are lines of O, C, Si, Ge or As, so no metal's line was checked, and none was measured at a lone defect in a bulk crystal. They are of the same bond at a surface, at an interface or in a film, where its strain, screening and charge differ. Our shift was too large in 13 of the 14 where our defect was charged (mostly O–H), and too small in 15 of the 22 where it was neutral. On 6 shifts between two forms of a guest, mostly in heavily doped or implanted samples, r²SCAN's mean miss was 2.55 eV (89%), with every sign right. Most of that miss is from two shifts in SiO₂ between forms of opposite charge, which it made about 2.5 times too large.", "known_error": "In our tests in r²SCAN, a cell about twice as large moved 35 shifts at 16 charged defects by a mean 0.02 eV (1.5% of their mean size) and at most 0.08, and 12 shifts at 6 neutral ones by a mean 0.04 eV (6%) and at most 0.15, at a deep defect in silicon. A cutoff of 600 eV with harder PAW files for the light elements moved 20 shifts by a mean 0.01 eV (0.7%). Like atoms' core levels in the perfect cells differ by up to 0.04 eV, and mostly by under 0.01, so a shift of under 0.1 eV means little. Searching 61 defects again, with three times the random moves, found a lower state at 7 of their 183 stable charges (4%).", "lines": [{"line": "N 1s", "atom": "N1", "which": "the defect's own N", "neighbours_in_r²SCAN": "2 O at 1.27 to 1.28 Å", "Bader_charge_in_r²SCAN_e": 0.61, "against": "the line of N_O(-1) in the same crystal", "no_value": {"r²SCAN": "With the core hole, the electrons didn't pass our tests of convergence."}}, {"line": "O 1s", "atom": "O2", "which": "the O whose bonds the defect changes most, or one of several such, which is on or near a site of its own, 1.3 Å from the nearest part of the defect", "neighbours_in_r²SCAN": "1 N at 1.27 Å and 2 In at 2.38 to 2.45 Å", "Bader_charge_in_r²SCAN_e": -0.69, "against": "the line of O on the same kind of site in the perfect crystal", "note": "With the hole the lowest empty level lies only 0.04 eV in r²SCAN and 0.05 eV in PBEsol above the highest filled one, at this k-point, and the far atoms feel only part of the charge that they do of a hole in the perfect crystal (60% in r²SCAN and 57% in PBEsol). So some charge may have fallen towards that hole, or another final state may lie close by, and this shift is less sure.", "shift_eV": {"r²SCAN": 3.49, "HSE06": 3.88, "PBEsol": 3.24}, "shift_from_the_mean_line_of_all_its_sites_eV": {"r²SCAN": 3.25, "HSE06": 3.64, "PBEsol": 3.01}, "agreement_between_methods": "The three methods agree on the sign. They span 0.64 eV, or 18% of their mean size.", "parts_in_r²SCAN_eV": {"initial_state": 3.48, "screening": 0.01}, "alignment_and_images_included_in_r²SCAN_eV": 0.34, "reference_sites_in_r²SCAN": [{"share": 0.25, "neighbours": "2 Ga at 1.88 to 2.15 Å and 2 Zn at 1.97 to 1.98 Å", "Bader_charge_e": -1.3, "shift_from_the_mean_eV": 0.07}, {"share": 0.25, "neighbours": "2 Ga at 1.89 to 1.90 Å and 2 Zn at 1.99 to 2.34 Å", "Bader_charge_e": -1.3, "shift_from_the_mean_eV": 0.27}, {"is_this_atom's": true, "share": 0.25, "neighbours": "1 Zn at 1.98 Å and 3 In at 2.15 to 2.17 Å", "Bader_charge_e": -1.28, "shift_from_the_mean_eV": -0.24}, {"share": 0.25, "neighbours": "1 Ga at 1.94 Å and 3 In at 2.21 to 2.23 Å", "Bader_charge_e": -1.3, "shift_from_the_mean_eV": -0.1}]}, {"line": "In 3d", "atom": "In6", "which": "the In whose bonds the defect changes most, or one of several such, which is on or near a site of its own, 2.3 Å from the nearest part of the defect", "neighbours_in_r²SCAN": "6 O at 2.10 to 2.45 Å", "Bader_charge_in_r²SCAN_e": 1.91, "against": "the line of In on the same kind of site in the perfect crystal", "shift_eV": {"r²SCAN": 1.2, "HSE06": 1.27, "PBEsol": 1.13}, "shift_from_the_mean_line_of_all_its_sites_eV": {"r²SCAN": 1.17, "HSE06": 1.24, "PBEsol": 1.11}, "agreement_between_methods": "The three methods agree on the sign. They span 0.14 eV, or 12% of their mean size.", "parts_in_r²SCAN_eV": {"initial_state": 1.27, "screening": -0.07}, "alignment_and_images_included_in_r²SCAN_eV": 0.32, "reference_sites_in_r²SCAN": [{"is_this_atom's": true, "share": 0.5, "neighbours": "6 O at 2.17 to 2.23 Å", "Bader_charge_e": 1.94, "shift_from_the_mean_eV": -0.03}, {"share": 0.5, "neighbours": "6 O at 2.15 to 2.21 Å", "Bader_charge_e": 1.94, "shift_from_the_mean_eV": 0.03}]}], "structure_in_r²SCAN": {"shape": "One N lies between the sites, with 2 O at 1.27 to 1.28 Å. A 6-fold site of In is empty, 1.02 Å from the N. A 4-fold site of O is empty, 1.90 Å from the N. The two empty sites are 2.21 Å apart. Of the host's other atoms, these have drawn together: O–In from 3.38 to 2.33 Å and In–O from 3.38 to 2.41 Å. Of the host's other atoms, these have drawn apart: Zn–O from 1.98 to 2.74 Å. The empty site of In is of kind 2 of 2, which has 6 O at 2.15 to 2.21 Å in the perfect crystal. The empty site of O is of kind 4 of 4, which has 1 Ga at 1.94 Å and 3 In at 2.21 to 2.23 Å in the perfect crystal.", "largest_force_eV_per_Å": 0.05, "triplet_above_the_closed_shell_at_this_structure_and_k_point_eV": 1.93, "nearest_and_most_shifted_atoms": {"columns": "atom, x, y and z (Å from the defect's middle), Bader charge (e), and initial-state shift (eV; Ga 2p, In 3d, N 1s, O 1s and Zn 2p) from its own site in the perfect crystal, or for one of the defect's own atoms from its reference", "rows": ["N1 0.525 -0.457 -0.014 +0.61 +7.78", "O2 0.994 0.021 1.070 -0.69 +3.48", "O3 1.270 -1.390 -0.474 -0.72 +3.31", "O4 1.199 1.995 -1.984 -1.29 +1.08", "Ga5 -0.250 1.178 -2.764 +1.88 +0.92", "In6 1.532 2.307 0.384 +1.91 +1.27", "O7 -2.045 -1.788 -0.501 -1.23 -0.70", "In8 -2.016 2.127 0.738 +1.89 +0.68", "O9 -2.044 0.318 1.767 -1.26 -0.38", "O10 -0.259 -2.852 1.784 -1.27 -0.39", "O11 -0.188 2.936 1.411 -1.25 +1.09", "O12 -1.811 2.120 -2.549 -1.30 +0.69", "O13 -0.267 -0.669 -2.724 -1.28 +0.80", "In14 3.262 -0.710 1.004 +1.93 +1.02", "O15 3.117 1.071 -0.210 -1.25 +0.86", "Ga16 1.323 -1.641 -2.727 +1.93 +0.84", "Zn17 1.384 0.184 3.775 +1.31 +1.03", "O18 -0.149 1.266 -4.671 -1.30 +1.38"]}, "references": {"N_O(-1)": "One N lies on a 4-fold site of O, with 2 Ga at 1.87 Å and 2 Zn at 1.93 to 2.07 Å. The site of O that holds N is of kind 2 of 4, which has 2 Ga at 1.90 Å and 2 Zn at 1.99 to 2.34 Å in the perfect crystal."}, "primitive_cell_Å": ["6.6346 0.0248 0.0275", "-1.6479 2.8543 0.0000", "1.6985 0.9806 8.6074"], "supercell_matrix": [[-2, -3, 1], [0, 3, -1], [-1, -3, -1]], "nearest_image_Å": 13.2}, "run_times": ["r²SCAN relaxation in VASP, with core levels and a triplet's single point, 2 runs (167 to 168 atoms): 2,716 to 3,899 s each on 16 vCPUs (AMD EPYC).", "r²SCAN relaxation of the perfect cell in VASP, with core levels (168 atoms): 1,183 s on 16 vCPUs (AMD EPYC).", "r²SCAN single point in VASP, and its Bader charges in critic2, 3 runs (167 to 168 atoms): 718 to 1,279 s each on 16 vCPUs (AMD EPYC, Intel Xeon).", "r²SCAN single points without a core hole and with each, in VASP, from a semilocal warm-up, 4 runs (167 to 168 atoms): 1,189 to 6,737 s each on 16 vCPUs (AMD EPYC).", "HSE06 single point without a core hole, in VASP, from a semilocal warm-up, 2 runs (167 to 168 atoms): 3,654 to 3,777 s each on 16 vCPUs (AMD EPYC).", "HSE06 single point with a core hole, in VASP, from a semilocal warm-up, 8 runs (167 to 168 atoms): 2,747 to 7,132 s each on 16 vCPUs (AMD EPYC, Intel Xeon).", "PBEsol single points without a core hole and with each, in VASP, from a semilocal warm-up, 3 runs (167 to 168 atoms): 609 to 3,202 s each on 16 vCPUs (AMD EPYC, Intel Xeon).", "PBEsol single point without a core hole, in VASP, from a semilocal warm-up (168 atoms): 293 s on 16 vCPUs (AMD EPYC)."]}